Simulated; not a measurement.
{"formula": "Co2Pd", "space_group": "Fd-3m", "property": "magnetic ground state among collinear orders", "method": {"name": "r²SCAN", "program": "dft", "known_error": "On metals of V to Ni other than oxides and halides in our tests, it told rightly whether a magnet has a net moment or is an antiferromagnet in 82 of 96, made strong magnets' net moments 14% too large on average, and gave moments to 13 of 22 that have no magnetic order. Its competing phases and elements may have used any of our builds. Put on one zero, their energies agreed within 0.13 meV per atom in nine of ten, but about one magnetic run in fifty ended in another state."}, "notes": ["The moments are spins alone, and a site's is that within a sphere whose radius is about 0.4 of its atom's shortest bond.", "Moments that are too large can reverse the polarisation's sign, as they do in iron.", "r²SCAN puts the magnetic metals Cr, Fe and Co too low in energy beside many of their compounds, so one that has been made can seem unstable, most of all where that element is among its competing phases.", "In our tests r²SCAN made most magnetic metals' net moments too large, a few by over half. A weak moment can be several times too large, and even a large one may not be real."], "caution": "Some of these results are doubtful; see the notes after them.", "structure": {"origin_choice": 2, "cell": {"a": 6.68}, "sites": [["Co", "16c", 0, 0, 0], ["Pd", "8b", 0.375, 0.375, 0.375]], "relaxed_in": "r²SCAN", "starting_structure": "a calculated one from the Open Quantum Materials Database"}, "values": {"magnetic_order": "ferromagnetic", "kind_of_order_is_decided_in_this_method": true, "net_moment_μB_per_formula_unit": 4.19, "magnetisation_T": 1.31, "site_moments_μB": {"Co": 2.09, "Pd": 0.26}, "spin_polarisation_at_fermi_level_percent": -64, "list_of_orders": [{"order": "parallel spins", "energy_meV_per_magnetic_atom": 0}, {"order": "spins opposed in 1/4 of the Co–Co pairs at 2.36 Å and half at 4.09 Å", "energy_meV_per_magnetic_atom": 179}, {"order": "spins opposed in 1/3 of the Co–Co pairs at 2.36 Å and 2/3 at 4.09 Å", "energy_meV_per_magnetic_atom": 238}, {"order": "spins opposed in 2/3 of the Co–Co pairs at 2.36 Å and 2/3 at 4.09 Å", "energy_meV_per_magnetic_atom": 362}]}, "ground_state": {"method": "r²SCAN", "program": "dft", "energy_above_hull_meV_per_atom": 32}, "notes_on_the_results": {"notes": ["By their coarse meshes of k-points, the list's energies can be several meV off.", "The polarisation is averaged over about 0.1 eV, and is negative since it favours the minority spin.", "This is the lowest state found from six collinear starts. The list's distances and energies, per Co, are from rougher runs with fewer k-points, on the structure relaxed from parallel spins. With the two compared states relaxed and with the full k-points, the best other state lies 159 meV per Co higher. The list leaves out further states, from +370 up."]}}